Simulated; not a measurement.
{"film": "amorphous In–Ga oxide (In:Ga = 3:1)", "defect": "an oxygen vacancy", "method": "Plane-wave PAW DFT in VASP 6.6.1, with the potentials In_d, Ga_d_GW, Zn, O and H, at 450 eV, in a periodic amorphous cell of about 72 metal atoms, made self-consistent at the one k-point (¼, ¼, ¼). Each run begins with a rough one in PBEsol, which in a charged cell gives a BRMIX warning, as it starts from neutral atoms. Every run is a single point at a structure that r²SCAN relaxed in our DFT code, in a cell that a learned potential had quenched. A defect's structure is a minimum from a search about one site. It needn't be the lowest there, nor its charge the stable one. The cell has one defect for about 100 O, and a uniform background cancels any charge. Its O are matched to the perfect film's by the least movement, which also names any vacant site, and a distance from the defect is from the nearest of that site and its H. The O K edge is the absorption of X-rays by one O's 1s electron, in the dipole approximation, as the mean of three polarisations. The cell is made self-consistent, without spin, with a whole 1s electron or half of one taken from that O and from the cell, in the meta-GGA r²SCAN or LAK. With that density held, the empty levels are found at four special k-points. A line's energy is its level, plus the cost in total energy of the whole hole in the same functional, plus one constant for each method, which puts crystalline ZnO's highest peak at 537.6 eV, the median of seven published spectra, which span 1.1 eV. Lines are Gaussians, 1 eV wide at half height, and there are no vibrations or excitations of a second electron. Everything is for 528 to 548 eV. The edge is where the cross-section first reaches 0.25 Mb, the mean energy is weighted by it, and a peak is a maximum that stands out by 3% of the highest. An initial-state shift is the depth of r²SCAN's 1s level with no hole, less the mean in the perfect cell. For that, the levels of the half of the atoms that lie furthest from the defect are aligned with the perfect cell's. The O is the hydroxyl's, or at a vacancy the one within 4 Å whose level the vacancy changes most, up or down. It's compared with the O at the same site of the perfect film. A film's spectrum would be the mean over all its O. The initial-state shifts aren't corrected for the charged defect's periodic images or background. In, Ga and Zn count as bonded to O within 2.65, 2.35 and 2.5 Å, and to H within 2.45, 2.2 and 2.25, and H to O within 1.3.", "film's_making": "The film is modelled by 8 cubic, periodic and stoichiometric cells of 180 atoms, with no surface and no hydrogen of their own. A learned potential cooled each from a melt, at 10 K/ps from 1,900 to 700 K, at no pressure. r²SCAN relaxed the cells to zero pressure, though a cube keeps a shear stress of about 1 GPa, and aged them: it put a vacancy (neutral, and +2) or a proton at each O, or a hydride beside each metal atom, relaxed, undid that and relaxed again, and kept any form that was over 0.04 eV lower with no O–O or metal–metal bond. A wider search can still find lower ones. A sputtered or ALD film isn't made so, and its structure may differ.", "known_errors": "At three sites in r²SCAN with a whole hole, a 3×3×3 mesh in place of the four k-points changed the cross-section by 1% on average, and moved the edge and peaks by at most 0.1 eV, though a faint peak can come or go. No larger cell was tried, and no second code has repeated a spectrum.", "lab_check": "Six measured peaks of crystalline β-Ga₂O₃, In₂O₃ and Mg(OH)₂ were compared with our nearest ones. On the scale that we had fixed beforehand, from the highest peaks of ZnO and MgO, r²SCAN's with a whole hole were 1.0 eV off on average, or 30% of the peaks' spacing, which misses our bar of 15%. That matched different peaks of MgO, so after seeing the spectra we set the scale here on ZnO alone. On it the miss is 0.5 eV (15%) with a whole hole in either functional, which is no fresh test. Half a hole does as well on the oxides, but gives no separate first peak in the hydroxide. The heights weren't checked, and we found no measured spectrum of a film like these or of a defect.", "series": "O K edges: oxygen vacancies in amorphous In–Ga oxide (In:Ga = 3:1)", "cell": {"name": "cell 5, site 174", "atoms_with_no_defect": "In54 Ga18 O108", "side_Å": 13.21, "film's_density_g/cm³": 6.51}, "charge": "+2", "metals_about_the_vacant_site_in_the_perfect_film": "In2Ga2", "atoms_within_4_Å_of_the_defect_or_described_below,_by_their_numbers_in_this_cell,_xyz_in_Å": "the vacant site: 0.00 0.00 0.00; O 128: -0.20 1.56 1.02; Ga 61: -1.22 1.49 -0.57; Ga 65: 1.33 0.67 1.48; O 72: 2.44 0.22 0.10; O 94: 0.50 -0.73 2.42; In 5: 1.78 -1.26 -1.41; O 95: -2.40 0.10 -1.12; In 30: -0.72 -2.26 1.24; O 109: 0.71 -2.66 -0.23; O 129: -0.40 1.99 -2.10; O 118: 0.13 -1.32 -2.74; O 148: -2.29 -1.04 1.88; O 125: -1.92 -2.81 -0.59; In 45: -1.94 -1.71 -2.49; O 99: -2.35 2.73 0.23; O 91: 2.50 0.29 -2.66; In 23: -3.75 -0.71 0.37; In 28: -1.15 -0.19 3.77; O 96: 2.52 1.63 2.60", "O": "atom 96", "is": "the most changed O within 4 Å", "neighbours_(and_how_many_O_each_metal_has)": "Ga at 1.89 Å (4 O), Ga at 1.97 Å (4 O), In at 2.23 Å (6 O), In at 2.43 Å (5 O)", "from_the_defect_Å": 3.97, "in_the_perfect_film": "Ga at 1.91 Å (4 O), Ga at 2.07 Å (5 O), In at 2.23 Å (5 O), In at 2.24 Å (7 O)", "moved_from_there_Å": 0.2, "initial-state_shift_in_r²SCAN_eV": 0.99, "of_which_the_change_from_the_perfect_film_eV": 0.6, "absorption_in_the_perfect_film": {"cross-section_in_Mb_at_every_0.5_eV_from_528_eV": {"r²SCAN, whole hole": "0.00 0.00 0.00 0.00 0.00 0.00 0.02 0.05 0.14 0.33 0.71 1.19 1.39 1.16 0.87 0.70 0.60 0.62 0.64 0.60 0.55 0.57 0.62 0.63 0.64 0.70 0.66 0.61 0.57 0.48 0.43 0.39 0.34 0.30 0.27 0.28 0.28 0.29 0.33 0.35 0.34", "r²SCAN, half a hole": "0.00 0.00 0.00 0.00 0.00 0.02 0.04 0.09 0.17 0.32 0.60 0.97 1.26 1.28 1.12 0.88 0.77 0.78 0.77 0.71 0.70 0.73 0.72 0.71 0.80 0.83 0.82 0.82 0.72 0.62 0.56 0.48 0.42 0.36 0.35 0.34 0.33 0.35 0.37 0.37 0.37", "LAK, whole hole": "0.00 0.00 0.00 0.00 0.00 0.00 0.02 0.06 0.16 0.37 0.75 1.18 1.31 1.07 0.81 0.66 0.59 0.64 0.65 0.57 0.51 0.53 0.59 0.60 0.60 0.65 0.63 0.58 0.57 0.49 0.42 0.39 0.35 0.31 0.28 0.27 0.28 0.29 0.32 0.34 0.33"}, "peaks_in_eV_(and_Mb)": {"r²SCAN, whole hole": "533.9 (1.39), 536.9 (0.64), 540.6 (0.70)", "r²SCAN, half a hole": "534.2 (1.30), 540.4 (0.83)", "LAK, whole hole": "533.9 (1.32), 536.8 (0.66), 540.6 (0.66)"}, "edge_eV": {"r²SCAN, whole hole": 532.33, "r²SCAN, half a hole": 532.3, "LAK, whole hole": 532.26}, "mean_energy_eV": {"r²SCAN, whole hole": 538.52, "r²SCAN, half a hole": 538.77, "LAK, whole hole": 538.51}}, "absorption_with_the_defect": {"cross-section_in_Mb_at_every_0.5_eV_from_528_eV": {"r²SCAN, whole hole": "0.00 0.00 0.00 0.00 0.00 0.00 0.00 0.02 0.07 0.21 0.48 0.87 1.24 1.37 1.30 1.19 0.98 0.81 0.67 0.61 0.64 0.64 0.66 0.64 0.50 0.41 0.39 0.38 0.39 0.38 0.33 0.32 0.31 0.28 0.28 0.30 0.33 0.32 0.31 0.34 0.37", "r²SCAN, half a hole": "0.00 0.00 0.00 0.00 0.00 0.00 0.02 0.05 0.12 0.24 0.41 0.65 0.94 1.19 1.35 1.44 1.29 1.03 0.86 0.88 0.87 0.88 0.94 0.82 0.64 0.55 0.51 0.52 0.51 0.44 0.40 0.39 0.36 0.34 0.35 0.37 0.36 0.33 0.36 0.40 0.42", "LAK, whole hole": "0.00 0.00 0.00 0.00 0.00 0.00 0.00 0.02 0.08 0.23 0.52 0.90 1.22 1.31 1.28 1.17 0.94 0.74 0.63 0.60 0.61 0.60 0.63 0.62 0.50 0.39 0.36 0.36 0.38 0.38 0.34 0.32 0.30 0.28 0.28 0.30 0.32 0.31 0.30 0.33 0.37"}, "peaks_in_eV_(and_Mb)": {"r²SCAN, whole hole": "534.5 (1.37), 539.2 (0.67)", "r²SCAN, half a hole": "535.5 (1.44), 539.0 (0.94)", "LAK, whole hole": "534.5 (1.31), 539.2 (0.64)"}, "edge_eV": {"r²SCAN, whole hole": 532.6, "r²SCAN, half a hole": 532.52, "LAK, whole hole": 532.54}, "mean_energy_eV": {"r²SCAN, whole hole": 538.31, "r²SCAN, half a hole": 538.61, "LAK, whole hole": 538.29}}, "change_from_the_perfect_film_eV": {"edge": {"r²SCAN, whole hole": 0.27, "r²SCAN, half a hole": 0.22, "LAK, whole hole": 0.28}, "mean energy": {"r²SCAN, whole hole": -0.21, "r²SCAN, half a hole": -0.16, "LAK, whole hole": -0.22}}, "run_times": ["r²SCAN ground state, with core levels and field gradients, in VASP, 2 runs (179 to 180 atoms): 562 to 565 s each on 16 vCPUs (AMD EPYC).", "r²SCAN single point with a core hole, and its absorption at that density, in VASP, 2 runs (179 to 180 atoms): 2,988 to 3,010 s each on 16 vCPUs (AMD EPYC).", "r²SCAN single point with half a core hole, and its absorption at that density, in VASP, 2 runs (179 to 180 atoms): 2,457 to 3,129 s each on 16 vCPUs (AMD EPYC, Intel Xeon).", "LAK single point with a core hole, and its absorption at that density, in VASP, 2 runs (179 to 180 atoms): 2,678 to 3,375 s each on 16 vCPUs (AMD EPYC).", "LAK ground state, with core levels and field gradients, in VASP, 2 runs (179 to 180 atoms): 773 to 850 s each on 16 vCPUs (Intel Xeon)."]}